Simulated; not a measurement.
{"formula": "PtAs2", "space_group": "Pa-3", "property": "Seebeck coefficient against doping and temperature", "of": {"carriers": "electrons"}, "method": {"name": "Boltzmann equation at a constant relaxation time, on r²SCAN's bands with spin–orbit coupling", "program": "The DFT code and BoltzTraP2 26.3.1", "known_error": "In our tests on 18 doped crystals with gaps under 1 eV in r²SCAN, it missed 76 measured coefficients by 24 μV/K in the median, and nine in ten by under 100."}, "notes": ["BoltzTraP2 interpolated the bands from 282 k-points that symmetry leaves distinct, and misses further points near the edges by about 1 meV.", "Each mass is that of one parabolic band with as many electrons and the same conductivity or Seebeck coefficient. Those are of the electrons alone, and count the undoped crystal's own among them.", "While one sign of carrier conducts, the coefficient depends on how the relaxation time changes with energy, and not on its length. The second set of values has scattering in proportion to the density of states, which in doped crystals missed measurements by more, nearly always falling short, and sometimes had the wrong sign.", "Doping only moves the Fermi level in the static crystal's bands, which is crude at 10²¹ per cm³. Phonon drag and polarons are left out, and whether the crystal can be so doped or so heated isn't calculated."], "caution": "Some of these results are doubtful; see the notes after them.", "values": {"net_doping_per_cm3": [1e+18, 1e+19, 1e+20, 1e+21], "seebeck_coefficient_microvolt_per_K": {"300 K": [-356, -175, -61, -37], "600 K": [-178, -265, -125, -73], "900 K": [-19, -159, -186, -107]}, "seebeck_coefficient_with_scattering_by_density_of_states_microvolt_per_K": {"300 K": [-292, -118, -18, 31], "600 K": [-304, -196, -49, 49], "900 K": [-200, -200, -86, 31]}, "conductivity_over_relaxation_time_1e18_per_ohm_m_s": {"300 K": [0.18, 1.8, 14, 69], "600 K": [0.35, 1.6, 13, 67], "900 K": [1.9, 2.3, 11, 62]}, "undoped_seebeck_coefficient_microvolt_per_K": {"300 K": -71, "600 K": -16, "900 K": 1}, "undoped_seebeck_coefficient_with_scattering_by_density_of_states_microvolt_per_K": {"300 K": -560, "600 K": -293, "900 K": -197}, "undoped_conductivity_over_relaxation_time_1e18_per_ohm_m_s": {"300 K": 0.0027, "600 K": 0.3, "900 K": 1.8}, "undoped_carriers_of_each_sign_per_cm3": {"300 K": 8700000000000000.0, "600 K": 1.1e+18, "900 K": 8.2e+18}, "fermi_level_above_the_conduction_band_bottom_eV": {"300 K": [-0.04, 0.03, 0.19, 0.44], "600 K": [-0.12, -0.02, 0.16, 0.42], "900 K": [-0.11, -0.07, 0.11, 0.39]}, "conductivity_mass_in_electron_masses": {"300 K": [0.15, 0.16, 0.2, 0.41], "600 K": [0.18, 0.18, 0.21, 0.42], "900 K": [0.22, 0.22, 0.25, 0.45]}, "seebeck_mass_in_electron_masses": {"300 K": [0.34, 0.36, 0.45, 1.3], "600 K": [0.4, 0.41, 0.51, 1.3], "900 K": [0.52, 0.53, 0.63, 1.3]}, "highest_power_factor_over_relaxation_time_1e10_W_per_m_K2_s": {"300 K": 9.7, "600 K": 35, "900 K": 72}, "doping_at_that_power_factor_per_cm3": {"300 K": 1e+21, "600 K": 1e+21, "900 K": 1e+21}, "seebeck_coefficient_at_that_power_factor_microvolt_per_K": {"300 K": -37, "600 K": -73, "900 K": -107}, "with_a_coefficient_of_at_least_100_microvolt_per_K": {"highest_power_factor_over_relaxation_time_1e10_W_per_m_K2_s": {"300 K": 5.9, "600 K": 23}, "doping_at_that_power_factor_per_cm3": {"300 K": 3e+19, "600 K": 2e+20}, "seebeck_coefficient_at_that_power_factor_microvolt_per_K": {"300 K": -114, "600 K": -100}}, "gap_of_these_bands_eV": 0.38}, "structure": {"cell": {"a": 6.009}, "sites": [["Pt", "4a", 0, 0, 0], ["As", "8c", 0.384, 0.384, 0.384]], "relaxed_in": "r²SCAN", "starting_structure": "a measured one from the Crystallography Open Database"}, "ground_state": {"method": "r²SCAN", "program": "dft", "energy_above_hull_meV_per_atom": 0, "magnetic_order": "none"}, "notes_on_the_results": {"notes": ["The undoped crystal's own electrons and holes change the coefficient by 10 μV/K or more up to 10¹⁸ per cm³ at 600 K and up to 10¹⁹ at 900 K, and the second set's often at heavier doping and lower temperature too. Those values hang on the gap, and on giving electrons and holes the same relaxation time. r²SCAN usually makes a gap too narrow. HSE06 gives these bands a gap of 0.64 eV.", "The bands have a gap of 0.38 eV, against a gap of 0.36 eV without spin–orbit coupling.", "Within 0.3 eV of their bottom, the conduction bands have minima at R (one valley, shared by 3 bands) and at R (one valley, 0.20 eV higher). Valleys with a barrier of under 15 meV between them count as one.", "The undoped values hang on the gap, and the coefficient above all on the assumption that electrons and holes have the same relaxation time. At 900 K the two sets disagree even in its sign, so the bands alone don't settle it. At 300 K they hold only for a perfect crystal, since a real one's defects can outnumber so few carriers.", "The highest power factor is sought among the dopings of 10¹⁷ to 10²¹ per cm³ that give the coefficient the carriers' own sign, and leave the Fermi level within 0.5 eV of the gap. At 300, 600 and 900 K it is still rising at one of those limits. At 300 and 600 K its coefficient is under 100 μV/K in size, so the carriers' own conduction of heat would leave a poor thermoelectric.", "The remaining notes are on the crystal's structure and ground state.", "In r²SCAN, a gap as narrow as this crystal's is often half the real one, or less."]}, "run_times": {"this_property": ["r²SCAN+SOC single point with band energies, 4 runs (12 atoms, 5×5×5 k-mesh): from 13 s (bands at 21 k-points) to 51 s (bands at 163 k-points) on 16 vCPUs (AMD EPYC), summing to 2.0 min.", "BoltzTraP2, band interpolation and Boltzmann transport (12 atoms, 9 bands, 282 irreducible k-points): 11 s on 4 vCPUs (AMD EPYC).", "BoltzTraP2, band interpolation and search for valleys (12 atoms, 9 bands, 282 irreducible k-points): 10 s on 4 vCPUs (AMD EPYC).", "Together these used 34 vCPU-minutes."]}}